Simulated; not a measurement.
{"formula": "ZrTa2Al4", "space_group": "I4/mmm", "property": "electron–phonon coupling and superconductivity", "method": {"name": "Harmonic phonons and their coupling to the electrons by linear response in r²SCAN, without spin–orbit coupling, and then the isotropic Eliashberg equations, with an assumed μ* of 0.13, the conventional value (arXiv:cond-mat/9604124), which we take at the phonons' root mean square energy", "program": "dft", "known_error": "In our tests on 39 superconductors it gave 0.3 to 5.5 times the measured transition temperature, and typically 1.3 times, on 20 its λ was typically 1.5 times the value inferred from experiment, and a few metals that hardly superconduct, or don't, got transitions of up to 12 K."}, "notes": ["The mesh of phonons stands for a supercell 16 Å wide. The electrons' smearing of 0.4 eV, with which the phonons were calculated, can hide a weak charge-density wave. For the sums over the Fermi surface, the phonons and their coupling were interpolated onto a much denser mesh.", "Spin–orbit coupling is left out, which may matter with Ta.", "A transition temperature of zero means that none was found down to 0.1 K."], "caution": "Some of these results are doubtful; see the notes after them.", "values": {"electron_phonon_coupling_lambda": 0.17, "lambda_by_the_element_that_moves": {"Zr": 0.04, "Ta": 0.07, "Al": 0.06}, "three_lowest_branches_share_of_lambda_percent": 29, "most_strongly_coupled_share_of_the_zone_that_gives_half_of_lambda_percent": 29, "superconducting_temperature_K": 0.0, "superconducting_temperature_at_other_mu_star_K": {"0.10": 0, "0.16": 0}, "superconducting_temperature_anisotropic_K": 0.0, "sommerfeld_coefficient_with_phonon_enhancement_mJ_per_K2_per_mol_of_formula_units": 3.9, "states_of_both_spins_at_fermi_level_per_eV_per_atom": 0.2, "plasma_energy_eV": 2.2, "root_mean_square_fermi_speed_1e6_m_per_s": 0.39, "coupling_weighted_logarithmic_mean_phonon_energy_meV": 18, "coupling_weighted_root_mean_square_phonon_energy_meV": 22, "lambda_times_mean_square_phonon_energy_meV2": 85, "phonon_energy_below_which_half_of_lambda_lies_meV": 16, "highest_phonon_energy_meV": 54}, "structure": {"cell": {"a": 6.721, "c": 5.399}, "sites": [["Zr", "2a", 0, 0, 0], ["Ta", "4d", 0, 0.5, 0.25], ["Al", "8h", 0.3047, 0.3047, 0]], "relaxed_in": "r²SCAN", "starting_structure": "a calculated one from the Alexandria database"}, "ground_state": {"method": "r²SCAN", "program": "dft", "energy_above_hull_meV_per_atom": 28, "magnetic_order": "none"}, "notes_on_the_results": {"notes": ["The density of states is averaged over much less than 0.1 eV, and a mean over that range differs from it.", "With an eighth of the points on the mesh for the Fermi surface, λ comes out 6% higher. That is usually mostly the coarser mesh's own error, and no error bar. The density of states on the mesh for the Fermi surface is 4% above the converged one, so λ is probably about as much too high. The figure that is given for the states at the Fermi level is the converged one, and not the mesh's. The phonons' own mesh wasn't refined. The phonons were calculated directly at none of the wavevectors that would double the primitive cell, so an instability there could be missed."]}, "run_times": {"this_property": ["r²SCAN single point, 2 runs (7 atoms): 5 s (96 k-points) and 11 s (9×9×9 k-mesh) on 4 vCPUs (AMD EPYC).", "r²SCAN relaxation (7 atoms, 7×7×7 k-mesh, 2 steps): 8 s on 4 vCPUs (AMD EPYC).", "r²SCAN DFPT electron–phonon coupling with its ground state, Boltzmann resistivity and Eliashberg equations (7 atoms, 6×6×6 k-mesh, 3×3×3 q-mesh, 16×16×16 fine k- and q-mesh): 13 min on 60 vCPUs (AMD EPYC).", "Together these used 13 vCPU-hours."]}}